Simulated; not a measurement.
{"formula": "Sr2ZnGe2OS6", "space_group": "P-42_1m", "property": "large polarons", "method": {"name": "r²SCAN, by Fröhlich's model and Feynman's solution of it, from the band masses, the Born charges and the vibrations at Γ", "program": "dft", "known_error": "In our tests on six simple semiconductors and halides, the electrons' coupling lay within 20% of the value that follows from measurements in five (listed by Devreese, arXiv:cond-mat/0004497) and was half of it in CuCl (whose measured phonon we took from memory), and holes, edges of d or f bands and compounds of Pb, Bi or Po weren't tested."}, "notes": ["Masses are in electron masses, at the polar phonons' energy from each band edge, and α is the Fröhlich coupling. The model leaves out short-range forces, which can trap a carrier whatever its α.", "The remaining notes are on the crystal's structure and ground state.", "The gap in r²SCAN is typically 20 to 30% too narrow, by our tests."], "values": {"electron_frohlich_coupling": 1.16, "electron_polaron_binding_meV": 42, "electron_polaron_mass_m_e": 0.38, "hole_frohlich_coupling": 3.45, "hole_polaron_binding_meV": 128, "hole_polaron_mass_m_e": null, "mean_longitudinal_polar_phonon_meV": 35}, "structure": {"cell": {"a": 9.443, "c": 6.205}, "sites": [["Sr", "4e", 0.1584, 0.6584, 0.4998], ["Zn", "2a", 0, 0, 0], ["Ge", "4e", 0.3735, 0.8735, 0.0768], ["O", "2c", 0, 0.5, 0.8047], ["S", "4e", 0.3658, 0.8658, 0.7306], ["S", "8f", 0.0625, 0.1759, 0.7568]], "relaxed_in": "r²SCAN", "starting_structure": "a measured one from the Crystallography Open Database"}, "ground_state": {"method": "r²SCAN", "program": "dft", "energy_above_hull_meV_per_atom": 0, "magnetic_order": "none"}, "notes_on_the_results": {"notes": ["ε∞ is 4.49 and ε₀ is 8.48, and 1/ε∞ − 1/ε₀, as a mean over directions, is 0.105. The longitudinal polar modes that screen most lie between 19 and 60 meV. One mean stands for them only roughly.", "Electrons, at Γ: the conductivity mass is 0.30, and α uses ⟨√m⟩² = 0.30. Summed over the polar modes, α is 1.16, and with a mean phonon of 35 meV the length √(ħ/2mω) is 19.0 Å. The polaron is bound by 41.6 meV, and its mass is 0.38.", "Holes, at M: the conductivity mass is 2.1, and α uses ⟨√m⟩² = 2.6, over 2 bands. Summed over the polar modes, α is 3.45, and with a mean phonon of 35 meV the length √(ħ/2mω) is 6.4 Å. The polaron is bound by 128 meV, and its mass is 4.6. The bands' mixing, which is left out, would make the polaron heavier. By direction and band, the masses run from about 1.2 to 9.1 or more, so one mass stands for them only roughly. The band is no ellipsoid, and by a rough estimate its warping could change the polaron's mass by over a fifth. So the polaron's mass counts as no value.", "Each band within 0.12 eV of an edge is calculated out to 0.4 Å⁻¹ from it, and interpolated smoothly between the calculated directions. The conductivity mass is from the carriers' mean squared speed in those bands, by Boltzmann's weights. Their kT is set to two fifths of the phonons' energy, so that a parabolic band's current would be carried at that energy.", "For the coupling and the range of masses, a band is taken as a parabola in each direction, which understates α and the polaron's mass where it flattens further out. Where it doesn't reach the phonons' energy, the parabola is fitted where it comes nearest to that, and is rough. In the coupling, a split-off band counts by its Boltzmann factor at 300 K, or is left out if it's over 0.04 eV away and flat in some direction. A polaron's mass is the conductivity mass times the factor that Feynman's whole solution gives for the ellipsoid that best fits its band."]}, "run_times": {"this_property": ["r²SCAN DFPT Γ-point phonons, permittivity and Born charges with their ground state (24 atoms, 24 k-points, further k-points of its own for the field's response): 96 s on 16 vCPUs (AMD EPYC).", "r²SCAN single point with band energies, 2 runs (24 atoms, 16 k-points, bands at 49 k-points): 22 to 24 s each on 16 vCPUs (AMD EPYC).", "Together these used 38 vCPU-minutes."]}}